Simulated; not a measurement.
{"formula": "SrAl2S4", "space_group": "I422", "property": "refractive index and optical absorption", "method": {"name": "r²SCAN by independent particles, moved to HSE06's gap, without excitons, local fields, phonons or spin–orbit coupling", "program": "dft", "known_error": "In our tests on 54 crystals with direct gaps over 1.2 eV, it missed the refractive index measured below the gap by 3% on average, while Abbe numbers were about a quarter too high, and absorption near the edge was often only half the measured."}, "notes": ["Coordinates of k are in the reciprocal axes of the conventional cell.", "The remaining notes are on the crystal's structure and ground state.", "The gap in r²SCAN is typically 20 to 30% too narrow, by our tests."], "caution": "The crystal's structure or ground state is in some doubt; see the notes after the results.", "values": {"refractive_index_at_long_wavelengths": 2.08, "electronic_permittivity": 4.34, "refractive_index_at_589_nm": 2.14, "refractive_index_at_589_nm_by_polarisation": {"across c": 2.12, "along c": 2.19}, "birefringence_at_long_wavelengths": 0.06, "birefringence_at_589_nm": 0.066, "abbe_number": 26, "onset_of_direct_absorption_at_1_per_μm_eV": 5.33, "onset_above_band_gap_eV": 0.38, "onset_of_direct_absorption_at_10_per_μm_eV": 5.67, "direct_absorption_at_589_nm_per_μm": 0, "efficiency_of_an_ideal_solar_cell_0.5_μm_thick_by_direct_absorption_percent": 0.0}, "structure": {"cell": {"a": 7.494, "c": 5.894}, "sites": [["Sr", "2a", 0, 0, 0], ["Al", "4c", 0, 0.5, 0], ["S", "8j", 0.1615, 0.6615, 0.25]], "relaxed_in": "r²SCAN", "starting_structure": "a calculated one from the Alexandria database"}, "ground_state": {"method": "r²SCAN", "program": "dft", "energy_above_hull_meV_per_atom": 27, "magnetic_order": "none"}, "notes_on_the_results": {"notes": ["Every transition is moved up by 0.59 eV, which makes the least direct gap 5.01 eV, as in HSE06. The band gap in HSE06 is 4.95 eV, and without phonons nothing is absorbed between the two.", "The transition across r²SCAN's least direct gap, at a point near k = (0.36, 0.36, 0), is weak: its Kane energy 2|p|²/m is 0.07 eV, as a mean over polarisations (0.04 across c and 0.14 along c). The first transition at that point whose mean Kane energy is 1 eV or more lies 1.16 eV higher.", "Direct absorption that is under 1 per μm, but can still matter in a thick piece, begins at the least direct gap of 5.01 eV.", "Some polarisation reaches 1 per μm at 5.22 eV, and at 5.41 eV all of them do, a spread of 0.19 eV. By axis, it is first reached at 5.22 eV across c and 5.41 eV along c.", "Up to 12 eV, the mean ε₂, smoothed by 0.1 eV, has a peak of 12 at 7.1 eV.", "The onsets share the error of HSE06's gap. In our tests on crystals other than halides to which it gave 4 to 6 eV, HSE06 missed 14 measured band gaps by 0.4 eV on average, nearly always too narrow, and 28 edges of absorption by as much, either way.", "The remaining notes are on the crystal's structure and ground state.", "The crystal lies 27 meV per atom above another structure of this formula, one from the Materials Project in space group Fddd."]}, "run_times": {"this_property": ["HSE06 single point with band energies (7 atoms, 45 k-points, bands at 8 k-points): 12 s on 16 vCPUs (Intel Xeon).", "r²SCAN single point with independent-particle optics (7 atoms, 96 k-points, 48-point k-mesh for the optics, 57 bands, k·p interpolation between the k-points): 16 s on 4 vCPUs (AMD EPYC).", "r²SCAN single point with independent-particle optics (7 atoms, 96 k-points, 1 k-point for the optics, 22 empty bands): 5 s on 4 vCPUs (AMD EPYC).", "Together these used 4.6 vCPU-minutes."]}}